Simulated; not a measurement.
{"formula": "MgMo4Ir5", "space_group": "P4/mmm", "property": "Bader charges", "method": {"name": "r²SCAN, with Bader's analysis of the density", "program": "our DFT code", "known_error": "In our tests on over 100 crystals, our DFT code's and VASP's mean charges of an element differed by 0.01 e in the median, and by about 0.3 e at most, in perchlorates, where our DFT code's match a calculation with all the electrons."}, "notes": ["Sites are numbered by element in the order of the structure's list, and are given only where an element's atoms differ by 0.05 e or more.", "A Bader charge is not an oxidation state: in a salt it's usually smaller, and in an alloy it also counts how the atoms share the space.", "Our own script averages the atoms' charges, and gives any maximum of the density on a bond between two like atoms of a non-metal or metalloid to those atoms.", "Electrons between the atoms, as in an electride, count as an atom's unless the density has a maximum there.", "The values leave out spin–orbit coupling."], "structure": {"cell": {"a": 2.786, "c": 19.064}, "sites": [["Mg", "1a", 0, 0, 0], ["Mo", "2g", 0, 0, 0.1957], ["Mo", "2g", 0, 0, 0.3986], ["Ir", "1d", 0.5, 0.5, 0.5], ["Ir", "2h", 0.5, 0.5, 0.1015], ["Ir", "2h", 0.5, 0.5, 0.2989]], "relaxed_in": "r²SCAN", "starting_structure": "a calculated one from the Alexandria database"}, "values": {"mean_charges_e": {"Mg": 1.59, "Mo": 0.9, "Ir": -1.04}, "charges_of_unlike_sites_e": {"Ir1": -0.87, "Ir2": -1.28, "Ir3": -0.88}, "mean_basin_volumes_Å3": {"Mg": 5.0, "Mo": 12.5, "Ir": 18.6}}, "ground_state": {"method": "r²SCAN", "program": "our DFT code", "energy_above_hull_meV_per_atom": 22, "magnetic_order": "none"}, "run_times": {"this_property": ["Our DFT code, r²SCAN single point with Bader charges (10 atoms, 676 k-points): 28 s on 4 vCPUs (AMD EPYC)."]}}